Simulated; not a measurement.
{"formula": "Sc5TiIr6", "space_group": "Immm", "property": "Mössbauer parameters", "of": {"nucleus": "193Ir"}, "method": {"name": "r²SCAN", "program": "dft", "known_error": "These runs use's own PAW data, which differ from the ground state's."}, "notes": ["Spin–orbit coupling is left out, which can move the gradients at and beside Ir. In our tests it moved some heavy elements' by next to nothing, and Bi's in Bi₂Se₃ by over half."], "values": {"sites": {"Ir1": {"isomer_shift_mm_per_s": 1.06, "quadrupole_splitting_mm_per_s": 0.61, "Vzz_1e21_V_per_m2": 3.64, "asymmetry": 0.7, "Vzz_axis": "along c"}, "Ir2": {"isomer_shift_mm_per_s": 1.21, "quadrupole_splitting_mm_per_s": -0.8, "Vzz_1e21_V_per_m2": -5.13, "asymmetry": 0.23, "Vzz_axis": "at 43° to its shortest bond (to Ti)"}}, "mean_isomer_shift_mm_per_s": 1.16}, "structure": {"cell": {"a": 4.554, "b": 6.299, "c": 13.664}, "sites": [["Sc", "2a", 0, 0, 0], ["Sc", "4i", 0, 0, 0.332], ["Sc", "4j", 0.5, 0, 0.1665], ["Ti", "2d", 0.5, 0, 0.5], ["Ir", "4h", 0, 0.2399, 0.5], ["Ir", "8l", 0, 0.2552, 0.1621]], "relaxed_in": "r²SCAN", "starting_structure": "a calculated one from the Alexandria database"}, "ground_state": {"method": "r²SCAN", "program": "dft", "energy_above_hull_meV_per_atom": 24, "magnetic_order": "none"}, "notes_on_the_results": {"notes": ["The parameters are for atoms at rest. Velocities are for the γ ray of 73 keV. The splitting has the sign of eQVzz, for the ground level's tabulated quadrupole moment Q of +751 mb (Stone, IAEA, INDC(NDS)-0833, 2021). A site's number counts its element's sites in the structure's order.", "By Löwdin's projections in the DFT code, Ir1's d orbitals hold 8.10 electrons, and dxy + dx²−y² − (dxz + dyz)/2 − dz² is −0.06, with z along the axis of Vzz; Ir2's d orbitals hold 8.11 electrons, and dxy + dx²−y² − (dxz + dyz)/2 − dz² is +0.05, with z along the axis of Vzz. These counts move charge from anions to cations, so they compare only between sites with like neighbours, and to about 0.03 electron. A positive imbalance makes Vzz more positive, but uneven p orbitals, which aren't counted, often outweigh it.", "The isomer shift is against Ir metal, from the density at the nucleus by a straight line that is fitted to the measured shifts of 7 sites. So few sites make the known error itself unsure, and five of them are complex ions, which we calculated in salts of our own choice.", "The remaining notes are on the crystal's structure and ground state.", "Another structure of this formula, one from Alexandria in space group Immm, which starts out like the crystal and relaxes to a lower minimum, lies 7 meV per atom below the crystal."]}, "run_times": {"this_property": ["r²SCAN single point with electric field gradients (12 atoms, 960 k-points): 52 s on 4 vCPUs (Intel Xeon).", "r²SCAN single point with electric field gradients on a coarser k-mesh as a check (12 atoms, 480 k-points): 25 s on 4 vCPUs (Intel Xeon).", "r²SCAN single point (12 atoms, 480 k-points): 17 s on 16 vCPUs (AMD EPYC).", "Together these used 9.7 vCPU-minutes."]}}